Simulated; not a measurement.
{"material": "amorphous Ta₅₁Si₂₉La₁₅Hf₅ oxide", "family": "amorphous high-κ oxides", "design": {"base": "Ta", "second": "Si", "second_percent": 29, "third": "Hf", "third_percent": 5, "fourth": "La", "fourth_percent": 15, "nitrogen": 0}, "nominal_atomic_percent": {"Hf": 1.57, "La": 4.72, "O": 68.55, "Si": 9.12, "Ta": 16.04}, "method": "The learned potential PET-MAD-S 1.6 cooled 6 melts of about 100 atoms (starting temperature 4200 to 4500 K) at 93 to 99 K/ps, with its pressure corrected to DFT's, to 45% of their starting temperature, and then to 300 K in a few ps. r²SCAN+rVV10 then relaxed each glass's atoms and volume at 0 K. Springs kept the hot anions from pairing. So fast a quench leaves more disorder than a real glass has, and the composition may really crystallise or unmix. VASP then calculated the cells in r²SCAN+rVV10 at one k-point, without spin. A cell counts as relaxed if no force is over 0.15 eV/Å. A learned potential proposes how the ions follow a strain or a field, and directions in which it slides are pinned. That can leave one cell's modulus a fifth too high. The moduli are Voigt's averages, an upper bound. Neighbours are counted within 1.32 times the cation's usual distance to its three nearest anions, and their means are over the cations. The mean bond length averages each kind of bond's median. The formation energy is from the elements' crystals and molecules, whose runs had their own cutoff and k-meshes, with no correction. The electrons' responses are plain r²SCAN's. The spectrum is of independent electrons on a finer mesh, with the empty bands raised by HSE06's shift. Tauc's line is fitted where α is 30,000 to 200,000 per cm, and no gap is given where it ends well below the cells' lowest transitions. The index is at 633 nm, from ε∞ in a finite field, with that spectrum's dispersion.", "check_against_measurements": {"summary": "Against measurements on dense films and bulk glasses of oxides and oxynitrides, this method's mean error, and its root-mean-square error in a change, were: density 1% low and 5% (45 cases); Young's modulus 18% low and 21% (29 cases); index 1% high and 3% (34 cases); dielectric constant κ 3% low and 37% (76 cases); Tauc gap 13% low and 23% (31 cases, and 1 with no value). Over amorphous materials of all sorts, they were 1% high and 2% for 50 bond lengths, and 1% high and 13% for 53 coordination numbers. No formation energy or thermal conductivity was compared.", "properties": {"density": {"bar": "met", "least_change_taken_as_resolved": "12%"}, "Young's modulus": {"bar": "missed, with an error in a change of 21% (23% among films), against a bar of 11% and 64% for predicting no change", "least_change_taken_as_resolved": "26%"}, "refractive index": {"bar": "missed, with an error in a change of 4.1% among films, against a bar of 3.5% and 19% for predicting no change", "least_change_taken_as_resolved": "7%"}, "dielectric constant κ": {"bar": "missed, with an error in a change of 37% (45% among films), against a bar of 15% and 90% for predicting no change", "least_change_taken_as_resolved": "57%"}, "Tauc gap": {"bar": "missed, with an error in a change of 23%, against a bar of 9% and 39% for predicting no change", "least_change_taken_as_resolved": "26%"}, "mean bond length": {"bar": "missed, with an error in a change of 2.7% among films, against a bar of 2% and 22% for predicting no change", "least_change_taken_as_resolved": "4%"}, "mean coordination number": {"bar": "missed, with an error in a change of 13% (15% among films), against a bar of 10% and 69% for predicting no change", "least_change_taken_as_resolved": "17%"}}}, "density_g_per_cm3": {"mean": 6.027, "standard_error": 0.106, "cells": 6}, "youngs_modulus_gpa": {"mean": 78.605, "standard_error": 6.097, "cells": 6}, "refractive_index": {"mean": 1.901, "standard_error": 0.03, "cells": 4}, "static_dielectric_constant": {"mean": 13.456, "standard_error": 1.45, "cells": 4}, "tauc_gap_ev": {"mean": 4.979, "standard_error": 0.092, "cells": 4}, "mean_coordination": {"mean": 5.441, "standard_error": 0.05, "cells": 6}, "mean_bond_length_angstrom": {"mean": 2.011, "standard_error": 0.01, "cells": 6}, "formation_energy_ev_per_atom": {"mean": -3.148, "standard_error": 0.009, "cells": 6}, "reuss_lower_bound_on_youngs_modulus_gpa": 63.545, "neighbours": {"Hf": {"O": {"number": 5.7, "median_distance_angstrom": 2.069}}, "La": {"O": {"number": 7.464, "median_distance_angstrom": 2.532}}, "O": {"Hf": {"number": 0.139, "median_distance_angstrom": 2.069}, "La": {"number": 0.51, "median_distance_angstrom": 2.532}, "Si": {"number": 0.532, "median_distance_angstrom": 1.628}, "Ta": {"number": 1.315, "median_distance_angstrom": 1.957}}, "Si": {"O": {"number": 4.037, "median_distance_angstrom": 1.628}}, "Ta": {"O": {"number": 5.615, "median_distance_angstrom": 1.957}}}, "spectrum": {"note": "Near and below the gap it includes the defect states that so fast a quench leaves.", "photon_energy_ev": [4.0, 4.5, 5.0, 5.5, 6.0, 6.5, 7.0, 7.5, 8.0], "epsilon_2": [0.0, 0.002, 0.028, 0.464, 1.603, 3.034, 3.804, 3.863, 3.597]}, "notes_on_the_results": {"remarks": ["HSE06's highest filled and lowest empty levels at Γ, which may be a defect's, lie 4.85, 4.57, 5.01, 4.91 eV apart in the cells. It puts the six levels on each side of the gap 1.09 eV further apart, on average, than r²SCAN does.", "Tauc's line is fitted to the cells' mean r²SCAN spectrum of independent electrons, raised by that much, where α is 30,000 to 200,000 cm⁻¹. α first reaches 10,000 cm⁻¹ at 5.15 eV and 100,000 cm⁻¹ at 5.70 eV.", "The cells' own indices are 1.862, 1.972, 1.843, 1.924, and those cells' mean density is 5.999 g/cm³."]}, "run_times": ["melt and quench on the learned potential PET-MAD-S 1.6 (with VASP's single points, to correct its pressure), 6 runs (98 to 102 atoms): 4,115 to 10,899 s each on 4 vCPUs (AMD EPYC, Intel Xeon).", "r²SCAN+rVV10 relaxation in VASP, 6 runs (98 to 102 atoms): 967 to 5,225 s each on 16 vCPUs (AMD EPYC).", "r²SCAN response to a field in VASP, 4 runs (99 to 102 atoms): 1,750 to 3,023 s each on 16 vCPUs (AMD EPYC, Intel Xeon).", "r²SCAN response to a field in VASP (again, by damped steps, as the Born charges had missed their sum rule), 3 runs (99 to 101 atoms): 2,277 to 6,502 s each on 16 vCPUs (AMD EPYC, Intel Xeon).", "r²SCAN+rVV10 force constants in VASP, 4 runs (99 to 102 atoms): 816 to 1,324 s each on 16 vCPUs (AMD EPYC, Intel Xeon).", "r²SCAN+rVV10 elastic constants in VASP, 6 runs (98 to 102 atoms): 1,120 to 1,623 s each on 16 vCPUs (AMD EPYC, Intel Xeon).", "HSE06 levels in VASP, 4 runs (99 to 102 atoms): 358 to 509 s each on 16 vCPUs (AMD EPYC).", "r²SCAN optical spectrum in VASP, 4 runs (99 to 102 atoms): 691 to 985 s each on 16 vCPUs (AMD EPYC)."]}